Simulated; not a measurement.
{"formula": "CaLa2Sn9", "space_group": "P4/mmm", "property": "relaxed structure and formation energy", "method": {"name": "r²SCAN", "program": "dft", "known_error": "On alloys and other crystals with few anions or none in our tests, it missed measured formation enthalpies by 0.05 eV per atom and volumes by 1.5% on average. Its competing phases and elements may have used any of our builds. Put on one zero, their energies agreed within 0.13 meV per atom in nine of ten, but about one magnetic run in fifty ended in another state."}, "notes": ["A learned potential took the relaxation's first steps, and DFT finished it. No distortion of lower symmetry was looked for, except any that an order of spins or orbitals brings, so the crystal may be unstable against one.", "The values with spin–orbit coupling rest on a further run, with no atom moved. All the others leave it out.", "The hull is built from a list of measured and predicted phases of these elements, in the same method. Most of those were relaxed by a learned potential and then loosely by DFT, which in a few left the potential's cell as it was.", "The states at the Fermi level are averaged over about 0.1 eV.", "A label such as Sn1 counts that element's sites, in the structure's order.", "The formation energy is relative to fcc Ca, double hcp La and grey Sn.", "Our list of phases has no other structure of this formula, so none was compared.", "r²SCAN puts grey tin, the reference for Sn, about 0.1 eV per atom too far below white tin, the metal (against the real difference in Mehl et al., arXiv:2010.07168). So a metal's formation energy can be about 0.1 eV too high for each Sn atom, as our fit to measured intermetallics also finds, with a wide scatter. That changes its energy above the hull only where elemental Sn is a competing phase."], "values": {"formation_energy_eV_per_atom": -0.492, "energy_above_hull_meV_per_atom": 19, "cohesive_energy_eV_per_atom": 3.77, "band_gap_eV": 0.0, "states_at_fermi_level_per_eV_per_atom": 0.56, "unenhanced_sommerfeld_coefficient_mJ_per_K2_per_mol_of_atoms": 1.31, "density_g_per_cm3": 7.03, "volume_Å3_per_atom": 27.29, "magnetic_order": "none", "formation_energy_with_spin_orbit_eV_per_atom": -0.492, "band_gap_with_spin_orbit_eV": 0.0, "states_at_fermi_level_with_spin_orbit_per_eV_per_atom": 0.58, "dimensions_of_bonding": 3, "is_polar": false, "nearest_neighbours_Å": {"Ca–Sn": 3.33, "Sn–Sn": 3.33, "La–Sn": 3.38}, "neighbours": {"Ca": "12 Sn (8 at 3.33 and 4 at 3.38 Å) [cuboctahedron]", "La": "12 Sn (8 at 3.38 and 4 at 3.43 Å) [cuboctahedron]", "Sn1": "8 Sn at 3.33 Å and 4 Ca at 3.38 Å", "Sn2": "4 La at 3.38 Å and 8 Sn (4 at 3.38 and 4 at 3.41 Å) [cuboctahedron]", "Sn3": "4 La at 3.38 Å and 8 Sn (4 at 3.39 and 4 at 3.41 Å) [cuboctahedron]", "Sn4": "2 Ca at 3.33 Å, 8 Sn (2 at 3.33, 4 at 3.38 and 2 at 3.39 Å) and 2 La at 3.43 Å [cuboctahedron]"}, "lowest_mixture_of_other_formulas": [{"formula": "La2Sn5", "space_group": "Cmmm", "share_of_atoms": 0.583, "formation_energy_eV_per_atom": -0.641, "structure_is_from": "the Materials Project"}, {"formula": "CaSn2", "space_group": "R-3m", "share_of_atoms": 0.25, "formation_energy_eV_per_atom": -0.548, "structure_is_by_analogy": true}, {"formula": "Sn", "share_of_atoms": 0.167}], "energy_above_that_mixture_meV_per_atom": 19}, "structure": {"cell": {"a": 4.782, "c": 14.321}, "sites": [["Ca", "1a", 0, 0, 0], ["La", "2g", 0, 0, 0.3336], ["Sn", "1c", 0.5, 0.5, 0], ["Sn", "2e", 0, 0.5, 0.5], ["Sn", "2h", 0.5, 0.5, 0.3301], ["Sn", "4i", 0, 0.5, 0.1622]], "relaxed_in": "r²SCAN", "before_relaxation": {"source": "a calculated one from the Alexandria database", "space_group": "P4/mmm", "cell": {"a": 4.822, "c": 14.212}, "sites": [["Ca", "1a", 0, 0, 0], ["La", "2g", 0, 0, 0.3348], ["Sn", "1c", 0.5, 0.5, 0], ["Sn", "2e", 0, 0.5, 0.5], ["Sn", "2h", 0.5, 0.5, 0.3314], ["Sn", "4i", 0, 0.5, 0.163]]}}, "notes_on_the_results": {"notes": ["The relaxed crystal is itself among the listed phases, one from Alexandria.", "No moments survive from a start with parallel spins."]}, "run_times": {"relaxation_and_ground_state": ["The learned potential PET-MAD, first guess at the structure, which DFT may not use (12 atoms): 9 s on 4 vCPUs (Intel Xeon).", "r²SCAN single point, 4 runs (12 atoms): from 10 s (128 k-points, light settings) to 18 s (128 k-points, spin-polarised, light settings) on 4 vCPUs (AMD EPYC), summing to 60 s.", "r²SCAN relaxation, 2 runs (12 atoms): 11 s (128 k-points, 4 steps) and 20 s (300 k-points, 5 steps) on 16 vCPUs (AMD EPYC).", "r²SCAN single point with band energies (12 atoms, 128 k-points, bands at 85 k-points): 14 s on 16 vCPUs (AMD EPYC).", "r²SCAN single point with density of states (12 atoms, 72 k-points, 576-point k-mesh for the density of states): 11 s on 16 vCPUs (AMD EPYC).", "r²SCAN+SOC single point with density of states (12 atoms, 72 k-points, 576-point k-mesh for the density of states): 30 s on 16 vCPUs (Intel Xeon).", "Together these used 28 vCPU-minutes."]}}